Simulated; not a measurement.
{"formula": "MgZnV4O10", "space_group": "Amm2", "property": "magnetic ground state among collinear orders", "method": {"name": "r²SCAN+U (U = 1 eV on V)", "program": "dft", "known_error": "On oxides and halides with a U in our tests, it told rightly whether a magnet has a net moment or is an antiferromagnet in 158 of 184, missed measured ordered moments by 0.3 μB on average, and gave an order to 10 of 11 that really have none. Its competing phases and elements may have used one too. Put on one zero, their energies agreed within 0.13 meV per atom in nine of ten, but about one magnetic run in fifty ended in another state."}, "notes": ["The moments are spins alone, and a site's is that within a sphere whose radius is about 0.4 of its atom's shortest bond.", "A label such as V1 counts that element's sites, in the structure's order.", "A U can give moments to a compound with one d electron that really has none, as it does the metal SrVO₃, and VO₂, whose ions really pair."], "caution": "Some of these results are doubtful; see the notes after them.", "structure": {"cell": {"a": 11.125, "b": 3.639, "c": 10.029}, "sites": [["Mg", "2a", 0, 0, 0], ["Zn", "2b", 0.5, 0, 0.2128], ["V", "4c", 0.1513, 0, 0.3089], ["V", "4c", 0.3466, 0, 0.9071], ["O", "2a", 0, 0, 0.4112], ["O", "2b", 0.5, 0, 0.8049], ["O", "4c", 0.1221, 0, 0.1503], ["O", "4c", 0.1723, 0, 0.8748], ["O", "4c", 0.3243, 0, 0.3437], ["O", "4c", 0.3781, 0, 0.0654]], "relaxed_in": "r²SCAN+U (U = 1 eV on V)", "starting_structure": "a calculated one from the Materials Project"}, "values": {"magnetic_order": "antiferromagnetic", "kind_of_order_is_decided_in_this_method": true, "net_moment_μB_per_formula_unit": 0.0, "site_moments_μB": {"V1": [0.71, -0.71], "V2": [0.72, -0.72], "O3": [0.09, -0.09], "O6": [0.09, -0.09]}, "list_of_orders": [{"order": "the ground state's order (spins opposed in none of the V1–V2 pairs at 3.00 Å, all of the V1–V1 pairs at 3.37 Å, all of the V2–V2 pairs at 3.41 Å, none of the V1–V1 pairs at 3.64 Å, none of the V2–V2 pairs at 3.64 Å and none of the V1–V2 pairs at 4.58 Å)", "energy_meV_per_magnetic_atom": -2.2}, {"order": "spins opposed in none of the V1–V2 pairs at 3.00 Å, all of the V1–V1 pairs at 3.37 Å, all of the V2–V2 pairs at 3.41 Å, none of the V1–V1 pairs at 3.64 Å, none of the V2–V2 pairs at 3.64 Å and all of the V1–V2 pairs at 4.58 Å", "energy_meV_per_magnetic_atom": -1.5}, {"order": "spins opposed in none of the V1–V2 pairs at 3.00 Å, all of the V1–V1 pairs at 3.37 Å, none of the V2–V2 pairs at 3.41 Å, none of the V1–V1 pairs at 3.64 Å, none of the V2–V2 pairs at 3.64 Å and none of the V1–V2 pairs at 4.58 Å", "energy_meV_per_magnetic_atom": -1.4}, {"order": "parallel spins", "energy_meV_per_magnetic_atom": 0}, {"order": "spins opposed in all of the V1–V2 pairs at 3.00 Å, all of the V1–V1 pairs at 3.37 Å, all of the V2–V2 pairs at 3.41 Å, none of the V1–V1 pairs at 3.64 Å, none of the V2–V2 pairs at 3.64 Å and all of the V1–V2 pairs at 4.58 Å", "energy_meV_per_magnetic_atom": 7.6}]}, "ground_state": {"method": "r²SCAN+U", "program": "dft", "energy_above_hull_meV_per_atom": 25}, "notes_on_the_results": {"notes": ["By their coarse meshes of k-points, the list's energies can be several meV off.", "Learned potentials relaxed some other structures of this formula and put them higher, and DFT didn't calculate them, so one may still be lower.", "Spins are parallel out to 3.00 Å, and opposed in all of the V1–V1 pairs at 3.37 Å and in all of the V2–V2 pairs at 3.41 Å. The spins form (100) layers 2.2 to 3.4 Å apart, two up and two down.", "This is the lowest state found from 27 collinear starts. The list's distances and energies, per V, are from rougher runs with fewer k-points, on the structure relaxed from parallel spins. With the full k-points, and relaxed only where that promised a gain, this state lies 2.2 meV per V below parallel spins. Relaxing this order promised next to no gain, so its structure is the one to which the parallel start relaxed. The list leaves out further states, from −1.1 up.", "The electrons with a U may settle in several states, and this is the lowest that a search found in this cell."]}}